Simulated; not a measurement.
{"formula": "HgZn2S3", "space_group": "Fdd2", "property": "point defect", "of": {"defect": "S on Hg's site"}, "method": {"name": "HSE06 supercell at one k-point, with the atoms held where r²SCAN left them after a search in PBEsol, and corrected for its size", "program": "VASP 6.6.1, with our DFT code for the band gap and the permittivities, and pydefect 0.10.1 for the correction"}, "notes": ["Charges from +4 to −2 were calculated, in a supercell of 72 atoms whose images lie 11.1 Å apart. There, at one mean-value k-point, away from Γ, VASP relaxed 27 defect structures with PBEsol, and then, with r²SCAN, the best at each charge that the defect held. A relaxation stops, often at its first step in the second functional, once it is predicted to gain under 4 meV more in the first or 8 meV in the second, and that gain is counted. One that runs out of steps may have up to 50 meV left. The size correction (after Kumagai and Oba) uses a static permittivity of 11.5 to 12.2 by axis.", "Only the nearest neighbours are listed, so longer bonds may be left out.", "The remaining notes are on the crystal's structure and ground state.", "The gap in r²SCAN is typically 20 to 30% too narrow, by our tests."], "caution": "Some of these results are doubtful; see the notes after them.", "values": {"host_band_gap_eV": 2.11, "stable_charges": [2, 1, 0, -2], "transition_levels": [{"charges": "+2/+1", "above_valence_band_eV": 0.0, "below_conduction_band_eV": 2.1}, {"charges": "+1/0", "above_valence_band_eV": 0.63, "below_conduction_band_eV": 1.48}, {"charges": "0/-2", "above_valence_band_eV": 1.69, "below_conduction_band_eV": 0.41}]}, "structure": {"cell": {"a": 7.88, "b": 23.652, "c": 11.056}, "sites": [["Hg", "16b", 0.0033, 0.1707, 0], ["Zn", "8a", 0, 0, 0.4993], ["Zn", "8a", 0, 0, 0.9994], ["Zn", "16b", 0.0003, 0.165, 0.4996], ["S", "16b", 0.0012, 0.2584, 0.1338], ["S", "16b", 0.0161, 0.4207, 0.6224], ["S", "16b", 0.0174, 0.0824, 0.617]], "relaxed_in": "r²SCAN", "starting_structure": "a calculated one from the Alexandria database"}, "ground_state": {"method": "r²SCAN", "program": "our DFT code", "energy_above_hull_meV_per_atom": 21, "magnetic_order": "none"}, "notes_on_the_results": {"notes": ["VASP then ran HSE06 on five of the defect's structures and on the perfect cell, with the atoms held. Those are the states that were stable in r²SCAN or might become so, and the hybrid hasn't tested any other charge. The valence-band top is the perfect cell's highest level, moved by r²SCAN's step from its k-point to the true top, and the gap of 2.1 eV is HSE06's by our DFT code. These values leave out spin–orbit coupling, which hardly changes the ground state's gap.", "As the Fermi level rises through the gap, the defect's charge goes from +2 to +1, then 0, then −2. (+2/+1) lies 0.00 eV above the valence-band top and 2.10 eV below the conduction-band bottom. (+1/0) lies 0.63 eV above the valence-band top and 1.48 eV below the conduction-band bottom. (0/−2) lies 1.69 eV above the valence-band top and 0.41 eV below the conduction-band bottom. It takes more than one electron at once (negative U), and there the charge −1 lies 0.15 eV higher.", "Counting from the valence-band top, the study from r²SCAN's energies, in the same gap, has (+2/+1) at 0.17 eV; (+1/0) at 0.72 eV; (0/−2) at 1.61 eV.", "At a charge of +2, it has 2 S at 2.02 to 2.09 Å, where Hg had 4 S at 2.55 Å (of which 2 S are now 2.77 to 2.84 Å away), and lies 0.4 Å off the site. At a charge of +1, with one unpaired electron and 77% of the atoms' spin on three S, it has 2 S at 2.05 to 2.11 Å, where Hg had 4 S at 2.55 Å (of which 2 S are now 2.96 to 2.99 Å away), and lies 0.6 Å off the site. At a charge of 0, it has 2 S at 2.14 to 2.18 Å, where Hg had 4 S at 2.55 Å (of which 2 S are now 2.78 to 3.34 Å away), and lies 0.8 Å off the site. At a charge of −2, it has 1 S at 2.06 Å and 1 Zn at 2.27 Å, where Hg had 4 S at 2.55 Å (of which 3 S are now 3.02 to 3.80 Å away), and lies 1.8 Å off the site, and one S atom has moved 0.9 Å away from the defect's site.", "That near the valence-band top, and at so high a charge, (+2/+1) may not lie in the gap at all, given the error of the correction for the cell's size."], "on_the_method": {"known_error": "This sort of defect wasn't checked systematically, but donors' levels deeper than 0.1 eV were 0.3 eV from measured ones on average, and anion vacancies' 0.5 eV."}}, "run_times": {"this_property": ["Our DFT code, r²SCAN single point (24 atoms, 25 k-points): 24 s on 4 vCPUs (AMD EPYC).", "Our DFT code, HSE06 single point (24 atoms, 32 k-points): 2.3 min on 32 vCPUs (AMD EPYC).", "Our DFT code, r²SCAN single point with band energies (24 atoms, 48 k-points, bands at 4 k-points): 37 s on 4 vCPUs (AMD EPYC).", "Our DFT code, r²SCAN DFPT Γ-point phonons, permittivity and Born charges with their ground state (24 atoms, 48 k-points, further k-points of its own for the field's response): 6.1 min on 16 vCPUs (AMD EPYC).", "pydefect, finite-size charge corrections, 29 runs: 2 to 4 s each on 4 vCPUs, summing to 75 s.", "Its runs, timed or not, include those on the perfect crystal, and the semilocal search for the defect's structures."]}}